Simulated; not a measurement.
{"formula": "Ag2Ta4O11", "space_group": "R-3c", "property": "point defect", "of": {"defect": "Ti on Ta's site", "site": ["Ta", "18e", 0.3635, 0, 0.25]}, "method": {"name": "r²SCAN supercell at one k-point, searched from several starting structures in PBEsol, corrected for its size, and set against HSE06's band edges", "program": "VASP 6.6.1, with our DFT code for the band edges and the permittivity, and pydefect 0.10.1 for the correction", "known_error": "Twenty-four acceptors' levels were 0.26 eV from measured ones on average, and mostly too deep, and localised holes were up to 0.8 eV too deep; formation energies were 0.5 eV off for Schottky and Frenkel pairs, nearly all in halides, and a like calculation of neutral oxygen vacancies was 0.8 eV off."}, "notes": ["Where Ti has a partly filled d or f shell, its levels are less sure, since r²SCAN misplaces such a shell.", "Only the nearest neighbours are listed, so longer bonds may be left out. In such a compound of Ta, HSE06's gap may be too wide as well as too narrow, and the levels' depths err with it. The edges' error also passes into the formation energies of charged states, and of those with a shallow or localised carrier.", "The remaining notes are on the crystal's structure and ground state.", "r²SCAN puts Cu's and Ag's filled d levels too high, so such a compound's gap is typically 0.8 to 1.5 eV too narrow, and can close."], "caution": "Some of these results are doubtful; see the notes after them.", "structure": {"cell": {"a": 6.213, "c": 36.957}, "sites": [["Ag", "12c", 0, 0, 0.1707], ["Ta", "6b", 0, 0, 0], ["Ta", "18e", 0.3635, 0, 0.25], ["O", "12c", 0, 0, 0.0932], ["O", "18e", 0.752, 0, 0.25], ["O", "36f", 0.0347, 0.2768, 0.531]], "relaxed_in": "r²SCAN", "starting_structure": "a calculated one from the Materials Project"}, "values": {"host_band_gap_eV": 4.13, "stable_charges": [0, -1], "further_charges_may_be_stable": true, "transition_levels": [{"charges": "0/-1", "above_valence_band_eV": 0.88, "below_conduction_band_eV": 3.25, "kind": "hole localised at the defect"}], "formation_energy_with_fermi_level_at_valence_band_top_eV": {"+1": 1.33, "0": 1.32, "-1": 2.2}, "formation_energy_with_fermi_level_in_mid_gap_eV": 0.14, "growth_for_these_energies": {"chemical_potentials_from_elements_at_0_K_eV": {"Ti": -8.17, "Ta": -8.55}, "in_equilibrium_with": ["elemental Ag", "solid Ta₂O₅ (structure by analogy)", "solid TiO₂ from the Materials Project"]}, "unpaired_electrons": {"0": 1, "-1": 0}, "capture_of_a_carrier": {"charge_before": 0, "captures": "electron", "zero_phonon_line_eV": 3.25, "relaxation_energy_eV": 0.96, "mean_phonon_energy_meV": 55, "huang_rhys_factor": 17.5, "classical_barrier_to_nonradiative_capture_eV": 1.37, "emission_peak_if_radiative_eV": 2.29, "emission_width_at_300_K_eV": 0.61}}, "ground_state": {"method": "r²SCAN", "program": "our DFT code", "energy_above_hull_meV_per_atom": 0, "magnetic_order": "none"}, "notes_on_the_results": {"notes": ["Charges from +3 to −1 were calculated, in a supercell of 102 atoms whose images lie 10.8 Å apart. There, at one mean-value k-point, away from Γ, VASP relaxed 16 defect structures with PBEsol, and then, with r²SCAN, the best at each charge that the defect held. A relaxation stops, often at its first step in the second functional, once it is predicted to gain under 4 meV more in the first or 8 meV in the second, and that gain is counted. One that runs out of steps may have up to 50 meV left. The size correction (after Kumagai and Oba) uses a static permittivity of 59 to 107 by axis. Of two sites it is on the one that is lowest at a charge of −1, by 0.09 eV in PBEsol. Its other charges were started only there, and on another site its levels may differ.", "Aligned by the mean electrostatic potential, HSE06's valence-band top lies 0.83 eV below r²SCAN's, and its conduction-band bottom 0.47 eV above r²SCAN's, whose gap is 2.83 eV with the supercell's settings. These values leave out spin–orbit coupling, which narrows the ground state's gap by 0.04 eV. Unless it is said below, a deep level stays put while those edges move, so its depth changes by that edge's shift.", "At the level (0/−1) the hole is localised on a single Ag (one with 4 O neighbours). Its energy is taken from the orbital that it empties, in the distorted cell with that orbital filled, since r²SCAN would spread it out, and moves with the valence-band top from r²SCAN to HSE06. It isn't known whether the defect can turn positive, since no starting structure put a second hole into the first one's distortion.", "At a charge of −1, it has 6 O at 1.89 to 2.04 Å, where Ta had 6 O at 1.97 to 2.02 Å. At a charge of 0 the defect has the localised hole. 64% of its orbital is on one Ag, with 22% in all on two O nearby. The Ag's 4 bonds to O, of 2.47 to 2.64 Å, change by between −0.35 and +0.05 Å. The Ag moves 0.25 Å relative to those neighbours.", "At a charge of +1 it or the atoms near it can rearrange, but the best such structure that was found misses being stable by 0.02 eV where it comes nearest: it has 7 O at 1.82 to 2.20 Å, where Ta had 6 O at 1.97 to 2.02 Å, and lies 0.3 Å off the site, and one O atom has moved 1.0 Å off its site, and two O have formed a bond of 1.50 Å.", "By these energies the crystal can't form from O₂ at 1000 K and 1 bar (−1.10 eV for O), so the growth that needs the least of that gas is taken, whether or not it is the best.", "At a charge of 0 the defect can capture an electron from the conduction-band bottom, which frees 3.25 eV. The atoms then move, by 3.5 amu^½ Å in mass-weighted distance, and give 0.96 eV to phonons, so the emission peaks at 2.29 eV. Of that relaxation, 0.27 eV is the correction for the cell's size, mostly for the ions' polarisation beyond it. The motion and its forces are only those within the cell. By the forces that set off that motion, the phonons' mean energy is 55 meV, and so the Huang–Rhys factor is 18. That makes the band 0.54 eV wide at half its height in the cold, and 0.61 eV at 300 K. The two states' parabolas cross 1.4 eV up, which is the classical barrier to capture without light. Any error in HSE06's gap passes into these energies. Stiff modes rule the phonons' mean energy, so the Huang–Rhys factor is a lower bound. This isn't the light of a transition within Ti's own d or f shells, which wasn't calculated. In our tests in GaN, this method's emission peaks were 0.15 to 0.9 eV too low.", "These further numbers aren't settled. A state at a charge of +2 isn't counted, since this method can't put a further, loosely held hole on the same footing as the trapped first one. If it is counted, then by r²SCAN's own states, at +2, +1, 0 and −1, without the trapped one, (+2/+1) lies 0.07 eV above the valence-band top. A carrier in a wide orbital is counted from its band edge there, and moves with it from r²SCAN to HSE06. The energy of so spread a hole depends on the cell. At its one k-point, the perfect crystal's highest filled level lies 0.03 eV below the valence-band top.", "By this method a hole also traps itself in the perfect crystal, by 0.73 eV, so no more than the rest of its depth binds it to the defect.", "With the Fermi level less than 1.93 eV below the conduction-band bottom its energy is below zero, so it would form until it had pushed the Fermi level back."]}, "run_times": {"this_property": ["Our DFT code, r²SCAN single point (34 atoms, 32 k-points): 22 s on 4 vCPUs (Intel Xeon Platinum 8259CL).", "Our DFT code, HSE06 single point with band energies (34 atoms, 32 k-points, bands at 2 k-points): 96 s on 16 vCPUs (AMD EPYC).", "Our DFT code, r²SCAN single point with band energies (34 atoms, 50 k-points, bands at 4 k-points): 31 s on 4 vCPUs (Intel Xeon Platinum 8124M).", "Our DFT code, r²SCAN DFPT Γ-point phonons, permittivity and Born charges with their ground state (34 atoms, 49 k-points, further k-points of its own for the field's response): 2.8 min on 16 vCPUs (AMD EPYC).", "pydefect, finite-size charge corrections, 24 runs: 2 to 4 s each on 4 vCPUs (AMD EPYC), summing to 60 s.", "Its runs, timed or not, include those on the perfect crystal, and any on an element, but not those behind its hull of competing phases."]}}